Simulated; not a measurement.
{"formula": "CuNpI6", "space_group": "C2/m", "property": "magnetic ground state among collinear orders", "method": {"name": "r²SCAN+rVV10", "program": "dft", "known_error": "On compounds of Ce, Yb and the actinides in our tests, it told rightly whether a magnet has a net moment or is an antiferromagnet in 29 of 41, and gave moments to 30 of 43 that have no magnetic order."}, "notes": ["The moments are spins alone, and a site's is that within a sphere whose radius is about 0.4 of its atom's shortest bond.", "A label such as I1 counts that element's sites, in the structure's order.", "The values with spin–orbit coupling rest on a further run, with no atom moved and the spins started along c. All the others leave it out. A small change in an actinide's spin doesn't show that the coupling matters little.", "r²SCAN binds monovalent Cu in halides too weakly against divalent Cu and the metal, by 0.3 to 0.5 eV for each Cu atom in our tests against measurement. So it makes the real CuCl, CuBr and CuI unstable, and halides with less Cu too stable.", "A partly filled 5f shell has several states in r²SCAN, and a calculation can end in one that is up to 0.1 eV per atom above the lowest, with another gap and another ranking of the magnetic orders.", "The moments on neptunium are the spins alone, without the orbital moment, which opposes the spin and is usually as large or larger. The real moments on neptunium, and their order, may be quite different, or they may vanish.", "r²SCAN puts the filled 5f levels of neptunium too high and the empty ones too low, so the real gap may be much wider than r²SCAN's, as it was by 1.5 to 2 eV in our tests of three dioxides."], "caution": "Some of these results are doubtful; see the notes after them.", "structure": {"cell": {"a": 7.392, "b": 12.157, "c": 7.429, "beta": 112.63}, "sites": [["Cu", "2a", 0, 0, 0], ["Np", "2d", 0, 0.5, 0.5], ["I", "4i", 0.2668, 0, 0.7405], ["I", "8j", 0.2163, 0.162, 0.2263]], "relaxed_in": "r²SCAN+rVV10", "starting_structure": "a guess, made by putting other elements into a known structure and scaling its cell"}, "values": {"magnetic_order": "antiferromagnetic", "net_moment_μB_per_formula_unit": 0.0, "site_moments_μB": {"Cu": [0.34, -0.34], "Np": [3.15, -3.15], "I1": [0.07, -0.07], "I2": [0.12, -0.12]}, "with_spin_orbit": {"sizes_of_spin_moments_μB": {"Cu": 0.32, "Np": 2.99}}, "without_it_on_the_same_k_points": {"sizes_of_spin_moments_μB": {"Cu": 0.34, "Np": 3.15}}}, "ground_state": {"method": "r²SCAN+rVV10", "program": "dft", "energy_above_hull_meV_per_atom": 56}, "notes_on_the_results": {"notes": ["By their coarse meshes of k-points, the list's energies can be several meV off.", "Spins are opposed in half of the Np–Np pairs at 7.11 Å and in all at 7.39 Å. The spins form alternating (1 1 −1) layers, 5.5 Å apart. The pairs that I bridges at over 140° are Cu–I–Np at 6.17 Å (179°), all parallel.", "This is the lowest state found from 14 collinear starts. The list's distances and energies, per Np, are from rougher runs with fewer k-points, on the structure relaxed from parallel spins. With the two compared states relaxed and with the full k-points, this state lies 169 meV per Np below the state that parallel spins led to. Some spins of a parallel start turned over by themselves, so there is no relaxed parallel state to compare with. The list leaves out further states, from +3.4 up. In the list, the state at 0 is a metal.", "The ground state's band edges weren't searched for again with spin–orbit coupling, so its gap with that may be too wide."]}}